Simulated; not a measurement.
{"material": "amorphous Ti₀.₉Al₀.₁O₁.₉₅ on 4H-SiC", "family": "amorphous insulators on GaN and silicon carbide", "design": {"channel": "4H-SiC", "host": "Ti", "guest": "Al", "share": 0.1, "nitrogen": 0}, "what": "band alignment of amorphous Ti₀.₉Al₀.₁O₁.₉₅ on 4H-SiC(0001)", "method": "The line-up is the mean of 10 stacks in r²SCAN, and the insulator's edges are the median of 6 vibrating cells in dielectric-dependent PBE0. All were quenched with the learned potential PET-MAD. The channel's edges are HSE06's, with spin–orbit coupling. The code is our DFT code, but for the channel's lattice and spin–orbit shift and the permittivity, which are VASP's. The interfaces are abrupt, with no interlayer. A stack has a gap if r²SCAN gives it over 0.3 eV at its one k-point. The others are averaged in, and the barriers are unsound if they are the majority. VASP is version 6.6.1, in our patched build r9 for the channel, and our patched build r10 for the permittivity. Stacks and cells of the glass are tested by their structures, with limits of our own, and those that fail are left out of the means. A stack fails if no chain of bonds leads through its insulator, if it holds a molecule of N₂, or if it partly crystallised. A cell of the glass fails for either of the last two reasons, and also counts as partly crystallised if neighbouring cations' bond-order vectors q₆ overlap by over 0.5 on average. One with a bond between two anions is also run in r²SCAN on 2×2×2 k-points, and fails unless it has a gap of at least 0.5 eV there. Any that fail several tests are counted under only one. The method's own check against measurements was made without these tests. In 6 of the 6 cells of the glass that count, the conduction edge passes over a different number of empty levels in the snapshot than at rest, so its shift with the vibrations is partly a change of level. PET-MAD gives forces in two ways, as the gradient of its energy and by a quicker direct prediction, which needn't agree with it. The glass alone was quenched with the gradient. The stacks, and the glasses in the method's own check against measurements, were quenched with the direct forces. On average, the middles of the stacks' films are 90% as dense as the glass. The optical permittivity is from r²SCAN in VASP.", "check_against_measurements": {"summary": "Barriers for holes were compared with 18 photoemission values from three groups, mostly of simple oxides on GaN. A change of insulator within one group's values was 0.63 eV off, against 1.03 eV for predicting no change, but among the metal oxides alone it was hardly better than predicting no change. Barriers for electrons failed the same check (1.6 eV off, no better than no change), and oxynitrides, the interface's own dipole and the other properties are unchecked.", "properties": {"barrier for holes": {"bar": "missed, with an error in a change of 0.63 eV, where 0.5 was allowed and predicting no change gives 1.03", "least_change_taken_as_resolved": "0.65 eV"}}, "failed": {"barrier for electrons": "an error in a change of 1.63 eV, against a bar of 0.50 and 1.60 for predicting no change"}}, "known_limit": "Against 12 measured cases on GaN and SiC, ten of this method's conduction edges were within about 0.8 eV, as often high as low. MgO's was about 3 eV too low, and that of an oxide of Al and Ti 1.5 eV too high. So a change in the barrier for electrons between insulators was no better than predicting none.", "caveats": ["By our own rule, a cell is partly crystallised if its cations' strongest Bragg peak is over half a perfect crystal's. Glassy ones have 0.15 to 0.4 of it, and some lie between.", "The hybrid's gaps of these glasses can miss those of real films by about 2 eV either way. Silica's is 9.9 eV against a measured 8.9 (Afanas'ev and Stesmans, 2000), and MgO's barriers on GaN are 2.3 eV for holes and 0.1 for electrons, against a measured 1.2 and 2.8 (Supardan and colleagues, 2019)."], "why_null": "On GaN, this method put the conduction edge about 3 eV too low for MgO, and 1.5 eV too high for an oxide of Al and Ti, so it gives no barrier for electrons for insulators like those.", "percent_of_stacks_with_a_gap": 100.0, "channel_gap_ev": 3.137, "values": {"electron_barrier_ev": null, "hole_barrier_ev": 1.977, "insulator_gap_ev": 4.813, "density_g_cm3": 3.153, "optical_permittivity": 4.28}, "standard_errors_of_sampling": {"electron_barrier_ev": null, "hole_barrier_ev": 0.106, "insulator_gap_ev": 0.094, "density_g_cm3": 0.065, "optical_permittivity": 0.083}, "tests_of_the_structures": {"stacks": {"calculated": 10, "passed": 10}, "cells_of_the_glass": {"calculated": 6, "passed": 6}}, "definitions": "The barrier for holes is the channel's valence edge less the insulator's, and that for electrons is the insulator's conduction edge less the channel's. By our own rule, the glass's valence edge passes over one filled level for every 20 anions, which in oxides usually puts it 0.2 to 0.7 eV under the highest, and with nitrogen can put it further. Its conduction edge passes over up to as many empty levels that are spread over fewer than ten atoms.", "run_times": ["r²SCAN and HSE06 on the channel's crystal in our DFT code (8 atoms): 8 s on 16 vCPUs (Intel Xeon).", "melt and quench of the insulator on the channel with PET-MAD, 10 runs (283 atoms): 729 to 1,799 s each on 16 vCPUs (AMD EPYC, Intel Xeon).", "r²SCAN relaxation of the stack in our DFT code, 10 runs (379 atoms): 219 to 431 s each on 16 vCPUs (AMD EPYC, Intel Xeon).", "melt, quench and vibrations of the glass with PET-MAD, on its energy's gradient, 6 runs (106 atoms): 1,972 to 2,192 s each on 4 vCPUs (Intel Xeon).", "r²SCAN relaxation of the glass in our DFT code, 6 runs (106 atoms): 150 to 600 s each on 16 vCPUs (AMD EPYC).", "levels of the glass in our DFT code, once with HSE06 and twice with dielectric-dependent PBE0, 6 runs (106 atoms): 259 to 404 s each on 16 vCPUs (AMD EPYC)."]}